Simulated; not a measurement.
{"formula": "TbFe2Si2", "space_group": "I4/mmm", "property": "magnetic moments under pressure", "method": {"name": "r²SCAN, from cells of slightly less and more volume with the shape and atoms relaxed, at 0 K", "program": "our DFT code", "known_error": "In our tests of r²SCAN on three strongly magnetic metals, the net moment's fall with pressure was within 12% of the measured one in two of them, but three times too small in YFe₂, and in 29 crystals whose d ln m/d ln V was 1 or more, another meta-GGA found no magnetic order in half, and typically differed by a factor of two in the rest; none of those tests used our PAW files with 4f in the core."}, "notes": ["The remaining notes are on the crystal's structure and ground state.", "Tb is calculated as trivalent, with its 4f electrons held in the core, so their moment and levels are left out. Its PAW file is pslibrary's, regenerated with an added f projector that was set by agreement with VASP.", "r²SCAN can give a metal moments that are too large, or that the real one lacks, and can choose the wrong order."], "values": {"log_moment_slope_with_log_volume": 0.7, "hydrostatic_bulk_modulus_GPa": 128}, "structure": {"cell": {"a": 3.87, "c": 10.448}, "sites": [["Tb", "2a", 0, 0, 0], ["Fe", "4d", 0, 0.5, 0.25], ["Si", "4e", 0, 0, 0.3855]], "relaxed_in": "r²SCAN", "starting_structure": "a calculated one from the Materials Project"}, "ground_state": {"method": "r²SCAN", "program": "our DFT code", "energy_above_hull_meV_per_atom": 0, "magnetic_order_without_4f_moments": "ferromagnetic"}, "notes_on_the_results": {"notes": ["With 2% less and more volume (steps of 0.02 in ln V), and the shape and atoms relaxed, in the same magnetic order, the pressure changes by +2.66 and −2.45 GPa, which is a bulk modulus of 128 GPa. Each 1% of volume changes a by 0.35% and c by 0.31%.", "The integral of the spin density's size, which is 1.19 μB per atom, changes by −1.41% when squeezed and by +1.38% when stretched, so d ln m/d ln V is 0.70. The net moment changes by −0.048 and +0.046 μB per formula unit."]}, "run_times": {"this_property": ["Our DFT code, r²SCAN relaxation in a fixed cell, 5 runs (5 atoms, 1,125 k-points, spin-polarised): from 8 s (1 step) to 13 s (3 steps) on 16 vCPUs (AMD EPYC), summing to 56 s."]}}